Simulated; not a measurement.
{"formula": "AgMn5Cl12", "space_group": "C2/m", "property": "magnetic ordering temperature, exchange couplings and magnons", "method": {"name": "r²SCAN+U+rVV10 (U = 1.7 eV on Mn) fit to collinear orders' energies, with a classical Monte Carlo", "program": "The DFT code and UppASD 6.0.2", "known_error": "On oxides and fluorides with a U it was mostly too low, and came within a quarter of the measured ordering temperature for 7 of 9 in our first test but only 1 of 11 in a second, where it gave 0.1 to 2 times the measured one, and it was far too high for a ferromagnetic iodide."}, "notes": ["These values belong to the calculated collinear order, which may well not be the real one, and another order would have others.", "The couplings are from the energies of collinear orders, with the relaxed crystal held. 52 runs were made, in cells of up to 36 atoms. The k-meshes have 24 to 48 points.", "The Curie–Weiss temperature is much rougher than an ordering temperature, and can have the wrong sign where couplings compete.", "A coupling's neighbours are the number of such pairs that an atom of its first site has, on average.", "With a U the couplings and magnons may still be too strong. Classical spins order too low, which can hide that in the temperature.", "An element's sites are numbered as they come in the structure.", "The remaining notes are on the crystal's structure and ground state.", "r²SCAN+U+rVV10 can choose the wrong magnetic order, or give one to a crystal that really has none."], "caution": "Some of these results are doubtful; see the notes after them.", "values": {"neel_temperature_K": null, "mean_field_temperature_K": null, "curie_weiss_temperature_K": -6.5, "model_keeps_the_order": null, "magnon_bandwidth_meV": null, "mean_spins_with_what_they_induce_μB": {"Ag": 1.0, "Mn1": 5.0, "Mn2": 5.0, "Mn3": 5.0}, "chief_couplings": [{"pair": "Ag–Mn2", "distance_Å": 3.67, "neighbours": 2, "spins": "opposed", "J_meV": -7.4}, {"pair": "Ag–Mn2", "distance_Å": 3.71, "neighbours": 4, "spins": "parallel", "J_meV": 2.49}, {"pair": "Ag–Mn2", "distance_Å": 7.33, "neighbours": 4, "spins": "opposed", "J_meV": -4.58}, {"pair": "Mn1–Mn3", "distance_Å": 3.68, "neighbours": 4, "spins": "parallel", "J_meV": 0.63}, {"pair": "Ag–Mn3", "distance_Å": 6.17, "neighbours": 4, "spins": "parallel", "J_meV": -0.45}, {"pair": "Ag–Mn3", "distance_Å": 7.25, "neighbours": 4, "spins": "opposed", "J_meV": -0.35}, {"pair": "Mn2–Mn2", "distance_Å": 7.33, "neighbours": 1, "spins": "parallel", "J_meV": -1.57}]}, "structure": {"cell": {"a": 6.344, "b": 11.185, "c": 11.767, "beta": 80.78}, "sites": [["Ag", "2a", 0, 0, 0], ["Mn", "2d", 0, 0.5, 0.5], ["Mn", "4g", 0, 0.3278, 0], ["Mn", "4h", 0, 0.1671, 0.5], ["Cl", "4i", 0.1304, 0, 0.6195], ["Cl", "4i", 0.2912, 0, 0.1163], ["Cl", "8j", 0.1308, 0.3337, 0.6195], ["Cl", "8j", 0.2173, 0.1741, 0.8754]], "relaxed_in": "r²SCAN+U+rVV10 (U = 1.7 eV on Mn)", "starting_structure": "a calculated one from the Alexandria database"}, "ground_state": {"method": "r²SCAN+U+rVV10", "program": "dft", "energy_above_hull_meV_per_atom": 11, "magnetic_order": "antiferromagnetic"}, "notes_on_the_results": {"notes": ["They are fitted to E = −Σ J e·e over pairs of unit vectors, so a positive J favours parallel spins. There are 30 couplings, out to 7.4 Å, which take in those of longer bonds. Of the couplings, 23 are too small to tell from none, and taken as none. The fit misses the energies by 0.58 meV per spin, where those energies span 16 meV per spin. So large a misfit could hide weak couplings that matter, so the results are rough. Divalent silver is like divalent copper, for which KCuF₃ came out over four times too warm, and it has hardly been tested here.", "All of one atom's couplings add up to: Ag +42.7, Mn1 +2.51, Mn2 +20.0, Mn3 +1.06 meV. In such a sum each counts as positive where it favours this order. In the model, parallel spins lie 12 meV per spin above this order, with the structure held.", "Cooled in UppASD, the model ends in another collinear order, 0.13 meV per spin below this order. That gain is 1.7% of the cooled state's energy. In that state the Ag–Mn3 pairs at 6.17 Å that are parallel in this order have a mean cosine of −1.00, and the Ag–Mn3 pairs at 7.25 Å that are opposed in this order have a mean cosine of +1.00. The gain is under twice what the fit misses its own energies by, so it doesn't show which state is really lower.", "In a classical Monte Carlo (UppASD) the cooled state orders at 53 K, against 115 K in mean field. Since that state isn't the collinear order that was calculated, neither of its temperatures is given as a value. In one direction its order has next to no stiffness, since its layers or chains are hardly coupled or since couplings cancel, and a lone layer or chain of such spins never quite orders. So the Monte Carlo's figure is only an estimate: the temperature at which the order spreads across the finite sample that was simulated, or across one of its layers. Whether and where the real crystal orders would depend on its anisotropy and on quantum fluctuations, which are left out.", "With the same couplings, quantum spins that all had one S would have mean-field and Curie–Weiss temperatures (S + 1)/S times as large as these classical ones. But the model's moments differ in size, and if the real spins do too, no such factor holds.", "The remaining notes are on the crystal's structure and ground state.", "The crystal's relaxation moved far from the starting structure.", "The crystal has moments on Ag, which has no U, and in our tests on such compounds so narrow a gap in r²SCAN+U+rVV10 was typically a seventh of HSE06's."]}, "run_times": {"this_property": ["r²SCAN+U+rVV10 single point, 52 runs (spin-polarised): from 11 s (18 atoms, 48 k-points) to 2.1 min (36 atoms, 30 k-points) on 16 vCPUs, summing to 34 min.", "UppASD, classical Heisenberg Monte Carlo temperature scan with the model's ground state (12 spins and 46 couplings per cell, supercells of some thousands of spins): 38 s on 16 vCPUs (Intel Xeon).", "Together these used 9.2 vCPU-hours."]}}